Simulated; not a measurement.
{"formula": "TaFe5Al4", "space_group": "P4/mmm", "property": "magnetic ground state among collinear orders", "method": {"name": "r²SCAN", "program": "dft", "known_error": "On metals of V to Ni other than oxides and halides in our tests, it told rightly whether a magnet has a net moment or is an antiferromagnet in 82 of 96, made strong magnets' net moments 14% too large on average, and gave moments to 13 of 22 that have no magnetic order. Its competing phases and elements may have used any of our builds. Put on one zero, their energies agreed within 0.13 meV per atom in nine of ten, but about one magnetic run in fifty ended in another state."}, "notes": ["The moments are spins alone, and a site's is that within a sphere whose radius is about 0.4 of its atom's shortest bond.", "A label such as Fe1 counts that element's sites, in the structure's order.", "The values with spin–orbit coupling rest on a further run, with no atom moved and the spins started along c. All the others leave it out.", "r²SCAN puts the magnetic metals Cr, Fe and Co too low in energy beside many of their compounds, so one that has been made can seem unstable, most of all where that element is among its competing phases.", "Plain r²SCAN's moments in the antiferromagnetic metals that we tested were about right where the measured ones are large, but 1 to 2 μB too high where those are about 2 μB or less. Plain r²SCAN also gives moments, small or large, to many metals that have no magnetic order."], "caution": "Some of these results are doubtful; see the notes after them.", "values": {"magnetic_order": "antiferromagnetic", "kind_of_order_is_decided_in_this_method": true, "net_moment_μB_per_formula_unit": 0.0, "site_moments_μB": {"Fe1": [2.11, -2.11], "Fe2": [1.41, -1.41], "Fe3": [2.17, -2.17]}, "with_spin_orbit": {"sizes_of_spin_moments_μB": {"Fe": {"from": 1.42, "to": 2.16}}}, "without_it_on_the_same_k_points": {"sizes_of_spin_moments_μB": {"Fe": {"from": 1.41, "to": 2.16}}}, "list_of_orders": [{"order": "the ground state's order (spins opposed in none of the Fe1–Fe3 pairs at 2.62 Å, all of the Fe2–Fe3 pairs at 2.82 Å, none of the Fe2–Fe2 pairs at 2.92 Å and half of the Fe1–Fe1 pairs at 3.03 Å)", "energy_meV_per_magnetic_atom": -48}, {"order": "spins opposed in none of the Fe1–Fe3 pairs at 2.62 Å, all of the Fe2–Fe3 pairs at 2.82 Å, all of the Fe2–Fe2 pairs at 2.92 Å and half of the Fe1–Fe1 pairs at 3.03 Å", "energy_meV_per_magnetic_atom": -36}, {"order": "spins opposed in none of the Fe1–Fe3 pairs at 2.62 Å, all of the Fe2–Fe3 pairs at 2.82 Å, all of the Fe2–Fe2 pairs at 2.92 Å and none of the Fe1–Fe1 pairs at 3.03 Å", "energy_meV_per_magnetic_atom": -12.3}, {"order": "spins opposed in none of the Fe1–Fe3 pairs at 2.62 Å, all of the Fe2–Fe3 pairs at 2.82 Å, none of the Fe2–Fe2 pairs at 2.92 Å and none of the Fe1–Fe1 pairs at 3.03 Å", "energy_meV_per_magnetic_atom": 0}, {"order": "spins opposed in all of the Fe1–Fe3 pairs at 2.62 Å, all of the Fe2–Fe3 pairs at 2.82 Å, none of the Fe2–Fe2 pairs at 2.92 Å and half of the Fe1–Fe1 pairs at 3.03 Å", "energy_meV_per_magnetic_atom": 16.6}]}, "structure": {"cell": {"a": 3.031, "c": 13.894}, "sites": [["Ta", "1a", 0, 0, 0], ["Fe", "1d", 0.5, 0.5, 0.5], ["Fe", "2h", 0.5, 0.5, 0.107], ["Fe", "2h", 0.5, 0.5, 0.3105], ["Al", "2g", 0, 0, 0.2068], ["Al", "2g", 0, 0, 0.4032]], "relaxed_in": "r²SCAN", "starting_structure": "a calculated one from the Alexandria database"}, "ground_state": {"method": "r²SCAN", "program": "dft", "energy_above_hull_meV_per_atom": 89}, "notes_on_the_results": {"notes": ["By their coarse meshes of k-points, the list's energies can be several meV off.", "Spins are parallel out to 2.63 Å, and opposed in all of the Fe2–Fe3 pairs at 2.83 Å and in none of the Fe2–Fe2 pairs at 2.97 Å.", "This is the lowest state found from 36 collinear starts. The list's distances and energies, per Fe, are from rougher runs with fewer k-points, on the structure relaxed from parallel spins. With the two compared states relaxed and with the full k-points, this state lies 56 meV per Fe below the state that parallel spins led to. Some spins of a parallel start turned over by themselves, so there is no relaxed parallel state to compare with. The list leaves out further states, from −9.4 up.", "In its magnetic order, a distortion strains the crystal by up to 1.7%, which is averaged out in the structure that is given."]}}